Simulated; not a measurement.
{"property": "core-level binding energies and their shifts (XPS)", "surface": "bare Ru(0001)", "species": "EtOH (ethanol), adsorbed whole. Its O is bonded to 1 Ru of the surface.", "structure_from": "r²SCAN+rVV10 in our DFT code relaxed it, after a search with a learned potential. It's the lowest structure found in which the adsorbate stays whole, and its reactions, which may lead lower, weren't searched for. In that functional it lies at -1.01 eV from the clean slab and the free adsorbate.", "series": ["Core levels after adsorption of water and the alcohols, ROH, on bare Ru(0001), changing the group R", "Core levels after adsorption of ethyl compounds, EtX, on bare Ru(0001), changing the head group X", "Core levels after adsorption of EtOH on the close-packed faces of bare metals, changing the metal", "Core levels after adsorption of EtOH on the metals, nitrides and oxides that meet in selective deposition, changing the surface", "Core levels after adsorption of EtOH on Ru(0001), changing how the surface is ended"], "slab": "The slab was cut from the bulk crystal, with 4 atomic layers. The lowest 2 are held at the bulk's places. Here its cell has 64 Ru, 2 C, O and 6 H in all, on 1.01 nm², which makes 0.99 of the added species per nm².", "definition": "A binding energy is the energy that takes one electron out of that atom's core shell, with the other electrons relaxed and the nuclei held, as in the main line of an X-ray photoelectron spectrum (XPS). It counts from the Fermi level. For a shift from a gas, the clean face's work function is added. A shift is this line less the other, so that a positive one is a higher binding energy. Its initial-state part is the change in the depth of the shell's Kohn–Sham level without a hole, and its final-state part is the rest, which is negative where the hole is better screened. Satellites, multiplets and vibrations are left out.", "method": "Plane-wave PAW DFT in VASP 6.6.1, in r²SCAN, RPBE and PBEsol, all on that one structure, with a cutoff of 450 eV, real-space projectors, Gaussian smearing of 0.15 eV, a shifted 3×3 mesh, and the Coulomb kernel cut off across the vacuum. The PAW files are Ru, C, O and H. Each energy is the difference of two self-consistent total energies, with and without the hole (ΔSCF). The hole is spherical and has no spin, and the rest of the core is frozen. The runs have no spin. The electron goes to the Fermi level. Our own classical correction, for a charge and its mirror image with the calculated dipole, takes out the repulsion of the hole's periodic images. Charges are Bader's, from critic2, and count the hole's own. They're only a rough guide to a shift, since a hole makes its atom's basin swell, and the border between two atoms of one element moves easily. So a species' gain of Bader electrons overstates what the hole draws from the slab, most of all where its atom is bonded to the surface. A bond here is a distance within about 0.4 Å of the sum of two covalent radii.", "scale": "The calculation gives only differences, so each functional is made to match one measured line of each element, which no shift depends on: O 1s at 539.9 eV in H2O gas (as given by Ozaki et al., 2016); C 1s at 290.84 eV in CH4 gas (as given by Wang and Chong, 2025); Ru 3d5/2 at 280 eV from the Fermi level in ruthenium (as given by the X-Ray Data Booklet).", "known_errors": "Our lab check was on faces of metals, clean and with atoms or small molecules. r²SCAN missed 19 measured shifts of the substrate's own top atoms by 0.07 eV on average, or 20% of their mean size (RPBE by 0.06 eV and PBEsol by 0.06 eV), and by 0.1 at most, and had the right sign in 15 of the 15 of 0.2 eV or more. It missed 34 binding energies by 0.20 eV on average, or 0.05% (RPBE by 0.26 eV and PBEsol by 0.27 eV), and by 0.7 at most. In a change of those from one species or surface to another it missed by 0.29 eV, or 23% of the changes' mean size. That met our own marks. On the molecules by which we chose the PAW files, r²SCAN's shifts differed on average from those of all-electron PySCF, whose whole core relaxes, by 0.03 eV for O (2%; 8 molecules; 0.05 eV in the final-state part alone), 0.05 eV for C (1%; 10 molecules; 0.03 eV in the final-state part alone) and 0.34 eV for Ru (5%; 3 molecules; 0.07 eV in the final-state part alone). In tests on Al, Cu or Ru, a line moved by 0.02 eV on average and 0.07 at most with the holes twice as far apart, at the same coverage (6 holes, in PBEsol); by 0.01 eV on average and 0.02 at most with a finer k-mesh (6 holes, in PBEsol); by 0.04 eV on average and 0.14 at most with a cutoff of 600 eV and exact projectors (6 holes, in r²SCAN). At the top of a tall species the holes' distance moved one by 0.11 eV. No thicker slab of a metal was tested. No shift of a surface species from a free molecule was checked against measurements, and such a one also has the error of the face's vacuum level. The lines are for this coverage, and include the field of the species in the other cells. In three PBEsol tests outside metals, a quarter of the coverage moved a line by 0.14 to 0.37 eV, or 14 to 27% of the species' change to the vacuum level. A line also depends on its structure: bonds 0.02 Å shorter moved one molecule's Hf 4f by 0.22 eV.", "substrate": {"about": "Its own lines are of a hole in a supercell of 96 atoms of the bulk crystal, at the slab's calculated lattice. The scales' crystals have lattices of their own, so even a pure metal's line can differ a little from the one that sets its scale.", "binding_energy_eV": {"Ru 3d5/2": {"r²SCAN": 279.99, "RPBE": 280.0, "PBEsol": 279.99}}, "clean_face's_work_function_eV": {"r²SCAN": 5.05, "RPBE": 4.87, "PBEsol": 5.17}, "work_function_with_the_species_in_r²SCAN_eV": 4.14}, "lines": [{"line": "O 1s", "atom": "O1", "which_is": "O in EtOH, bonded to H and C, and to Ru of the surface", "atoms_like_it_with_itself": 1, "bond_lengths_ang": {"H": [0.97], "C": [1.45], "surface Ru": [2.25]}, "height_over_the_clean_face's_outermost_heavy_atom_ang": 2.3, "binding_energy_eV": {"r²SCAN": 532.88, "RPBE": 532.85, "PBEsol": 532.86}, "shifts": [{"from": "free EtOH's O bonded to H and C", "eV": {"r²SCAN": -0.83, "RPBE": -1.02, "PBEsol": -0.8}, "initial-state_part_in_r²SCAN_eV": 2.53, "final-state_part_in_r²SCAN_eV": -3.36}], "in_r²SCAN": {"bader_charge_without_and_with_the_hole_e": [-1.17, -0.86], "species'_gain_of_bader_electrons_with_the_hole": 0.47, "correction_for_the_hole's_images_already_included_eV": -0.03}}, {"line": "C 1s", "atom": "C2", "which_is": "C in EtOH, bonded to 2 H, O and C", "atoms_like_it_with_itself": 1, "bond_lengths_ang": {"H": [1.09, 1.1], "O": [1.45], "C": [1.5]}, "height_over_the_clean_face's_outermost_heavy_atom_ang": 3.1, "binding_energy_eV": {"r²SCAN": 286.34, "RPBE": 286.26, "PBEsol": 286.18}, "shifts": [{"from": "free EtOH's C bonded to 2 H, O and C", "eV": {"r²SCAN": -0.95, "RPBE": -1.13, "PBEsol": -1.0}, "initial-state_part_in_r²SCAN_eV": 1.59, "final-state_part_in_r²SCAN_eV": -2.54}], "in_r²SCAN": {"bader_charge_without_and_with_the_hole_e": [0.41, -0.62], "species'_gain_of_bader_electrons_with_the_hole": 0.42, "correction_for_the_hole's_images_already_included_eV": -0.07}}, {"line": "C 1s", "atom": "C3", "which_is": "C in EtOH, bonded to 3 H and C", "atoms_like_it_with_itself": 1, "bond_lengths_ang": {"H": [1.09, 1.09, 1.1], "C": [1.5]}, "height_over_the_clean_face's_outermost_heavy_atom_ang": 3.3, "binding_energy_eV": {"r²SCAN": 284.67, "RPBE": 284.67, "PBEsol": 284.54}, "shifts": [{"from": "free EtOH's C bonded to 3 H and C", "eV": {"r²SCAN": -1.02, "RPBE": -1.17, "PBEsol": -1.06}, "initial-state_part_in_r²SCAN_eV": 1.41, "final-state_part_in_r²SCAN_eV": -2.43}], "in_r²SCAN": {"bader_charge_without_and_with_the_hole_e": [0.07, -1.11], "species'_gain_of_bader_electrons_with_the_hole": 0.34, "correction_for_the_hole's_images_already_included_eV": -0.11}}, {"line": "Ru 3d5/2", "atom": "Ru4", "which_is": "surface Ru bonded to 9 Ru, and to O of the species", "atoms_like_it_with_itself": 1, "bond_lengths_ang": {"Ru": "2.60 to 2.73", "species O": [2.25]}, "height_over_the_clean_face's_outermost_heavy_atom_ang": 0.0, "binding_energy_eV": {"r²SCAN": 279.83, "RPBE": 279.82, "PBEsol": 279.86}, "shifts": [{"from": "the substrate's own line", "eV": {"r²SCAN": -0.17, "RPBE": -0.18, "PBEsol": -0.14}, "initial-state_part_in_r²SCAN_eV": -0.12, "final-state_part_in_r²SCAN_eV": -0.05}], "in_r²SCAN": {"bader_charge_without_and_with_the_hole_e": [0.11, -0.17], "correction_for_the_hole's_images_already_included_eV": 0.0}}], "agreement_of_the_functionals": {"shifts_whose_sign_they_agree_on": 4, "shifts_whose_sign_they_disagree_on": 0, "their_mean_span": "0.15 eV, or 20% of the shifts' mean size"}, "clean_face's_top_atoms'_binding_energies_in_r²SCAN_eV": ["Ru bonded to 9 Ru, 0.0 Å deep: 279.65", "Ru bonded to 12 Ru, 2.0 Å deep: 280.16"], "structure": {"about": "In Å, with z along the outward normal. The atoms with lines are numbered, and the rest of the species and the slab's nearest atoms follow.", "cell_ang": [[10.788, 0.0, 0.0], [-5.394, 9.343, 0.0], [0.0, 0.0, 21.0]], "atoms": ["O1 0.00 0.00 0.00", "C2 0.88 -0.81 0.83", "C3 2.16 -0.05 1.05", "Ru4 0.11 -0.01 -2.25", "H 1.97 0.92 1.50", "H 2.69 0.12 0.10", "H 2.83 -0.63 1.68", "H 1.06 -1.77 0.33", "H 0.36 -0.99 1.78", "H -0.91 -0.33 0.09", "Ru 2.82 0.00 -2.29", "Ru 0.11 -1.56 -4.34", "Ru 1.46 0.77 -4.34", "Ru -1.24 0.77 -4.34", "Ru 1.46 -2.37 -2.29", "Ru -1.26 2.35 -2.29", "Ru 1.46 2.36 -2.30", "Ru -1.26 -2.36 -2.30", "Ru -2.62 -0.01 -2.30", "Ru 4.15 2.33 -2.29"]}, "run_times": ["the ground state of a slab in VASP, in PBEsol and then RPBE and then r²SCAN (73 atoms): 1,630 s on 16 vCPUs (AMD EPYC).", "a core hole of a slab in VASP, in PBEsol and then RPBE and then r²SCAN, 4 runs (73 atoms): 1,093 to 1,655 s each on 16 vCPUs (AMD EPYC, Intel Xeon)."]}